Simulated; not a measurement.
{"title": "Diffusion of Ti through ZrN, by Zr vacancies", "series": ["Guests in ZrN, on the Zr site", "Ti in conducting nitrides, on a metal's site"], "method": "Plane-wave PAW DFT in our DFT code, in a neutral periodic cell of the ideal crystal, of fixed size, at 0 K, with no zero-point energy or spin–orbit coupling. The learned potential PET-OMat-S 1.0 proposed starting structures, and gives none of the values. r²SCAN relaxed them with quicker settings: a 2×2×2 k-mesh, a smearing of 0.2 eV, coarser grids, larger cores for a host's late metals, and plane waves that fade out around 390 eV. r²SCAN's energies are single points at those structures, on a 6×6×6 mesh (interpolated from a coarser one) with that cutoff at 510 eV and a search for lower electronic and magnetic states, and are extrapolated from a smearing of 0.1 eV to none. PBEsol, RPBE and optB86b-vdW gave single points on the coarse mesh, with spin only where r²SCAN has moments and with those structures stretched to each one's own lattice, and take r²SCAN's correction for the mesh. HSE06 did likewise at r²SCAN's lattice, for r²SCAN's lowest form and highest saddle alone, though a hybrid on so coarse a mesh is unreliable in a conductor.", "search": "The potential found 3 forms and tried 25 paths between them. r²SCAN then made 4 relaxations, screened the saddles that could matter by single points, and made 2 climbing-image elastic bands, from bent starts. No saddle's vibrations were calculated. The search allows one vacancy, within 5.9 Å of the guest, and at most one host atom on a wrong site, so it leaves out clusters of vacancies. This is diffusion through the perfect lattice, while in a real film grain boundaries are often much faster.", "definitions": "The migration barrier is the highest saddle of the lowest path found on which the guest can travel without end, over the defect's lowest form. The pair has to travel as a whole, so the vacancy must also get round the guest, or leave it and come back. A binding energy is positive where the two attract. The activation energies are the highest saddle over the lone guest on its site, with and without the cost of making the vacancy, and hold at low temperature while few guests are paired. But where a vacancy costs less than the binding energy, most guests on these sites are paired in equilibrium, so the one with equilibrium vacancies counts from the pair, and equals the migration barrier. Clusters aren't allowed for. A guest that prefers another sort of site has to pay that difference too. A removed host atom goes to a reservoir at either of two limits. Each is where the host meets that pure element (hexagonal close-packed Zr; N₂ gas) or, if that comes first, where the other element's vacancies cost nothing. Each method has its own limits, which are named as in r²SCAN. These are outer bounds, which ignore antisites, the host's other compounds and any that the guest would form. A relaxation volume is by how much the defect would swell a free crystal, and directions are on the conventional cell's three axes.", "known_errors": "Against measurements, the main method's activation energies with equilibrium vacancies, taken at a pure element's chemical potential or midway between the two and not at these records' narrower limits, were 51% off on average (2.25 eV, and at worst 101% too high, for Mo in MoSi₂) for 10 cases in TiC, ZrC, NbC, NiAl, MoSi₂, TiSi₂, CoSi₂ and TiN, and 9 were too high. That misses our mark for the values. The other functionals erred alike. The cell's size and the search's limits explain a part. The rest, which wasn't tested, is probably that real samples are off stoichiometry, and diffuse by clusters of defects or along boundaries. So diffusion in a real film may be many decades faster. The barrier wasn't checked apart from the other terms. In tests, a final mesh 1.6 times as dense moved 9 barriers by 0.01 eV on average (0.4% of their size, and 0.03 eV at most), and 21 vacancies' formation energies by 0.03 eV on average (1.4% of their size, and 0.13 eV at most). Cells of twice the size moved 14 barriers by 0.09 eV on average (3.0% of their size, and 0.39 eV at most), and 12 vacancies' formation energies by 0.07 eV on average (2.3% of their size, and 0.29 eV at most). VASP in our DFT code's place moved 7 barriers by 0.01 eV on average (0.3% of their size, and 0.02 eV at most), and 4 vacancies' formation energies by 0.01 eV on average (0.3% of their size, and 0.02 eV at most). The search can miss a lower path or form. Of 53 routes that a test searched again, twice as hard and with other potentials, 4 ended with a saddle or a resting form over 0.1 eV lower, and 2 with one that much higher, by up to 23% of the barrier. Binding energies are less sure in proportion. The denser mesh moved 7 of them by 0.03 eV on average (9% of their size, and 0.06 eV at most), and the larger cells moved 10 by 0.04 eV (10%, and 0.14 eV at most).", "host": {"name": "ZrN", "structure": "rock salt", "space_group": "Fm-3m (225)", "r²SCAN lattice constants, Å": [4.586, 4.586, 4.586], "r²SCAN bulk modulus, GPa": 262, "supercell": "128 sites, at least 12.97 Å from their images", "formation energy, eV per atom": {"r²SCAN": -1.94, "PBEsol": -1.94, "RPBE": -1.54, "optB86b-vdW": -1.95}, "r²SCAN mean Bader charges, e": {"Zr": 1.98, "N": -1.98}, "r²SCAN chemical potentials, in eV from the pure elements'": {"Zr-rich (where N vacancies cost nothing)": {"Zr": -0.4, "N": -3.48}, "N-rich (where Zr vacancies cost nothing)": {"Zr": -2.62, "N": -1.26}}}, "values": {"migration barrier, eV": {"r²SCAN": 3.93, "PBEsol": 4.14, "RPBE": 3.66, "optB86b-vdW": 4.03, "HSE06": 3.9}, "vacancy's formation energy, eV": {"against pure Zr": {"r²SCAN": 2.62, "PBEsol": 3.44, "RPBE": 2.42, "optB86b-vdW": 3.21}, "Zr-rich (where N vacancies cost nothing)": {"r²SCAN": 2.22, "PBEsol": 2.97, "RPBE": 1.97, "optB86b-vdW": 2.82}, "N-rich (where Zr vacancies cost nothing)": {"r²SCAN": 0.0, "PBEsol": 0.0, "RPBE": 0.0, "optB86b-vdW": 0.0}}, "activation energy with equilibrium vacancies, eV": {"Zr-rich (where N vacancies cost nothing)": {"r²SCAN": 6.05, "PBEsol": 7.01, "RPBE": 5.55, "optB86b-vdW": 6.76}, "N-rich (where Zr vacancies cost nothing)": {"r²SCAN": 3.93, "PBEsol": 4.14, "RPBE": 3.66, "optB86b-vdW": 4.03}}, "binding energy of the lowest pair, eV": {"r²SCAN": 0.09, "PBEsol": 0.1, "RPBE": 0.09, "optB86b-vdW": 0.09}, "activation energy at a fixed concentration of vacancies, eV": {"r²SCAN": 3.84, "PBEsol": 4.03, "RPBE": 3.58, "optB86b-vdW": 3.94}, "r²SCAN binding energy of a pair 5.62 Å apart, partly with the quicker settings, eV": -0.04, "the path's highest hop that moves the guest": {"in which": "the guest moves 3.04 Å", "its top over the lowest pair, eV": {"r²SCAN": 3.42, "PBEsol": 3.6, "RPBE": 3.18, "optB86b-vdW": 3.51}}, "directions": "That barrier is for travel in all three dimensions.", "agreement": "r²SCAN, PBEsol, RPBE and optB86b-vdW put the migration barrier from 3.66 to 4.14 eV, a spread of 12% of r²SCAN's value."}, "rates": {"about": "Each is log₁₀ of a rate in s⁻¹, as ν exp(−E/kT) with that functional's energy. ν is 4.7 THz, the frequency in a sine-shaped well of the limiting hop's r²SCAN height, length and mass. That leaves out the entropy and the number of equivalent hops, which can add two or more decades, and an error of 0.1 eV is 0.75 decades at 400 °C.", "one pair's passages over the highest saddle": {"100 °C": {"r²SCAN": -40.4, "PBEsol": -43.2, "RPBE": -36.8, "optB86b-vdW": -41.7}, "400 °C": {"r²SCAN": -16.8, "PBEsol": -18.3, "RPBE": -14.8, "optB86b-vdW": -17.5}, "800 °C": {"r²SCAN": -5.8, "PBEsol": -6.8, "RPBE": -4.5, "optB86b-vdW": -6.3}}}, "the lowest form, in r²SCAN": {"form": "The guest is on a site of Zr, 0.07 Å from its centre. Empty site: Zr (4.7 Å from the guest).", "guest's nearest atoms' distances, Å": {"N": [2.19, 2.2, 2.24, 2.24, 2.25, 2.25]}, "guest's Bader charge, e": 1.77, "guest's Bader volume, Å³": 8.7, "guest's moment, μB": 0.0, "relaxation volume, Å³": -7.6, "atoms around the guest (x y z from it, Å)": "N -2.19 0.00 0.01; N 2.20 0.00 0.00; N 0.08 0.00 -2.24; N 0.08 -2.24 0.00; N 0.08 2.24 0.00; N 0.08 0.00 2.25; Zr -2.20 0.00 -2.27; Zr -2.20 -2.27 0.00; Zr -2.21 2.28 0.00; Zr -2.20 0.00 2.28; Zr 0.07 -2.26 -2.26; Zr 0.07 2.27 -2.26; Zr 0.07 -2.26 2.27; Zr 0.07 2.27 2.27; Zr 2.39 0.00 -2.22; Zr 2.39 -2.22 0.00; Zr 2.39 2.23 0.00; Zr 2.39 0.00 2.23"}, "the highest saddle, in r²SCAN": {"on a hop in which": "an atom of Zr moves 3.05 Å", "that atom's nearest atoms' distances, Å": {"N": [1.99, 2.05, 2.23, 2.25]}, "guest's nearest atoms' distances, Å": {"N": [2.06, 2.13, 2.13, 2.33, 2.34], "Zr": [2.67]}, "guest's Bader charge, e": 1.57, "guest's Bader volume, Å³": 9.1, "guest's moment, μB": 0.0, "relaxation volume, Å³": 0.6, "atoms around the guest (x y z from it, Å)": "N 0.15 -0.15 2.05; N 0.13 2.11 -0.27; N -2.11 -0.13 -0.27; N 0.24 -2.29 -0.33; N 2.31 -0.23 -0.31; Zr 1.26 -1.21 -2.02; N -0.09 0.08 -2.73; Zr 0.14 2.15 2.02; Zr -2.15 -0.15 2.03; Zr -2.14 2.14 -0.28; Zr 0.16 -2.43 2.00; Zr 2.44 -0.16 2.00; Zr 2.41 2.07 -0.33; Zr -2.07 -2.41 -0.34; Zr 0.17 2.19 -2.58; Zr -2.19 -0.18 -2.58"}, "path": {"about": "Energies here are r²SCAN's with the quicker settings, over form A, which is the lowest with the final ones. These hops can be repeated without end, and each round advances the guest by 1.62 Å along [1 0 1] on average.", "forms": {"A": {"energy, eV": 0.0, "form": "The guest is on a site of Zr, 0.07 Å from its centre. Empty site: Zr (4.7 Å from the guest)."}, "B": {"energy, eV": 0.2, "form": "The guest is on a site of Zr, 0.1 Å from its centre. Empty site: Zr (3.1 Å from the guest)."}}, "hops": [{"from": "B", "to": "B", "in which": "an atom of Zr moves 3.05 Å", "top, eV": 4.02}, {"from": "B", "to": "B", "in which": "the guest moves 3.04 Å", "top, eV": 3.5}]}, "run_times": ["r²SCAN relaxation of the perfect supercell, in our DFT code (128 atoms): 57 s on 16 vCPUs (AMD EPYC).", "r²SCAN single points at the full cutoff, on the fine mesh with a search for lower electronic states, and on the coarse mesh, in our DFT code, 5 runs (127 to 128 atoms): 742 to 1,172 s each on 16 vCPUs (AMD EPYC, Intel Xeon).", "single points in PBEsol, RPBE, optB86b-vdW, in our DFT code, 4 runs (127 to 128 atoms): 121 to 5,532 s each on 8 vCPUs (AMD EPYC, Intel Xeon).", "relaxations of a reference crystal or molecule in each functional, in our DFT code, 8 runs (2 atoms): 6 to 15 s each on 8 vCPUs (AMD EPYC).", "a search for forms and paths with the learned potential PET-OMat-S 1.0, which only proposes structures (127 atoms): 652 s on 8 vCPUs (AMD EPYC).", "a stretch of the search for the lowest path, which is many r²SCAN relaxations and elastic bands, in our DFT code, 2 runs (127 atoms): 248 to 4,843 s each on 16 vCPUs (AMD EPYC, Intel Xeon).", "single points in HSE06, in our DFT code (127 atoms): 5,884 s on 16 vCPUs (Intel Xeon).", "a search for single sites' forms with the learned potential PET-OMat-S 1.0, which only proposes structures, 2 runs (127 to 128 atoms): 125 to 369 s each on 4 vCPUs (AMD EPYC).", "r²SCAN relaxations of one site, in our DFT code, 2 runs (127 to 128 atoms): 60 to 241 s each on 8 vCPUs (AMD EPYC).", "r²SCAN single points at the full cutoff, on the fine mesh with a search for lower electronic states, and on the coarse mesh, in our DFT code (128 atoms): 899 s on 32 vCPUs (Intel Xeon)."]}